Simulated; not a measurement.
{"formula": "Tl2TeBr6", "space_group": "P4/mnc", "property": "Seebeck coefficient against doping and temperature", "of": {"carriers": "electrons"}, "method": {"name": "Boltzmann equation at a constant relaxation time, on HSE06's bands with spin–orbit coupling, as our own script fitted them to its levels and r²SCAN's", "program": "The DFT code and BoltzTraP2 26.3.1", "known_error": "In our only tests with gaps over 1 eV in r²SCAN, on three oxides and TiCoSb, whose gaps reach 2.2 eV, it fell short of all 14 measured coefficients, typically by a third. Our checks add no k-points between the lines that a note describes, so a value can occasionally be off by several times what they show, above all where many bands cross near an edge, as in a supercell."}, "notes": ["Each mass is that of one parabolic band with as many electrons and the same conductivity or Seebeck coefficient.", "The values without an axis are for grains of all orientations side by side.", "While one sign of carrier conducts, the coefficient depends on how the relaxation time changes with energy, and not on its length. The second set of values has scattering in proportion to the density of states, which in doped crystals missed measurements by more, nearly always falling short, and sometimes had the wrong sign.", "Doping only moves the Fermi level in the static crystal's bands, which is crude at 10²¹ per cm³. Phonon drag and polarons are left out, and whether the crystal can be so doped or so heated isn't calculated.", "The remaining notes are on the crystal's structure and ground state.", "Without spin–orbit coupling, the gap in r²SCAN+rVV10 of a halide of Tl or Pb is typically about 10% too narrow.", "With spin–orbit coupling a gap in r²SCAN+rVV10 is usually too narrow, so it needn't be nearer the real one than the gap without."], "values": {"net_doping_per_cm3": [1e+18, 1e+19, 1e+20, 1e+21], "seebeck_coefficient_microvolt_per_K": {"300 K": [-486, -292, -125, -47], "600 K": [-600, -404, -219, -78], "900 K": [-663, -465, -272, -99]}, "seebeck_coefficient_with_scattering_by_density_of_states_microvolt_per_K": {"300 K": [-429, -234, -66, -2], "600 K": [-519, -322, -134, -17], "900 K": [-581, -383, -190, -40]}, "seebeck_coefficient_by_axis_microvolt_per_K": {"a": {"300 K": [-488, -293, -126, -47], "600 K": [-601, -404, -219, -77], "900 K": [-662, -464, -271, -97]}, "c": {"300 K": [-484, -289, -123, -49], "600 K": [-599, -402, -218, -81], "900 K": [-664, -466, -273, -103]}}, "conductivity_over_relaxation_time_1e18_per_ohm_m_s": {"300 K": [0.046, 0.46, 4.1, 24], "600 K": [0.036, 0.35, 3.3, 21], "900 K": [0.027, 0.27, 2.5, 18]}, "conductivity_over_relaxation_time_by_axis_1e18_per_ohm_m_s": {"a": {"300 K": [0.043, 0.43, 3.9, 22], "600 K": [0.033, 0.33, 3.1, 19], "900 K": [0.025, 0.25, 2.4, 17]}, "c": {"300 K": [0.053, 0.52, 4.6, 26], "600 K": [0.04, 0.39, 3.6, 23], "900 K": [0.03, 0.3, 2.8, 20]}}, "fermi_level_above_the_conduction_band_bottom_eV": {"300 K": [-0.08, -0.02, 0.07, 0.23], "600 K": [-0.23, -0.11, 0.02, 0.21], "900 K": [-0.41, -0.23, -0.05, 0.19]}, "conductivity_mass_in_electron_masses": {"300 K": [0.61, 0.62, 0.68, 1.2], "600 K": [0.79, 0.8, 0.87, 1.4], "900 K": [1.1, 1.1, 1.1, 1.6]}, "seebeck_mass_in_electron_masses": {"300 K": [0.95, 0.95, 1.0, 1.6], "600 K": [1.1, 1.2, 1.2, 1.4], "900 K": [1.2, 1.2, 1.3, 1.2]}, "highest_power_factor_over_relaxation_time_1e10_W_per_m_K2_s": {"300 K": 7.3, "600 K": 18, "900 K": 24}, "doping_at_that_power_factor_per_cm3": {"300 K": 5e+20, "600 K": 3e+20, "900 K": 4e+20}, "seebeck_coefficient_at_that_power_factor_microvolt_per_K": {"300 K": -71, "600 K": -144, "900 K": -174}, "with_a_coefficient_of_at_least_100_microvolt_per_K": {"highest_power_factor_over_relaxation_time_1e10_W_per_m_K2_s": {"300 K": 6.6}, "doping_at_that_power_factor_per_cm3": {"300 K": 2e+20}, "seebeck_coefficient_at_that_power_factor_microvolt_per_K": {"300 K": -101}}, "gap_of_these_bands_eV": 2.44}, "structure": {"cell": {"a": 7.28, "c": 10.987}, "sites": [["Tl", "4d", 0, 0.5, 0.25], ["Te", "2a", 0, 0, 0], ["Br", "4e", 0, 0, 0.2476], ["Br", "8h", 0.2052, 0.3097, 0]], "relaxed_in": "r²SCAN+rVV10", "starting_structure": "a measured one from the Crystallography Open Database"}, "ground_state": {"method": "r²SCAN+rVV10", "program": "dft", "energy_above_hull_meV_per_atom": 0, "magnetic_order": "none"}, "notes_on_the_results": {"notes": ["The bands are r²SCAN's, corrected by a fit to HSE06's own levels at 34 k-points. Near the edges the fit misses a point that is left out of it by about 1 meV, on average.", "The bands have a gap of 2.44 eV, against a gap of 2.05 eV in r²SCAN with spin–orbit coupling.", "Within 0.3 eV of their bottom, the conduction bands have minima at R (2 valleys), at Γ (one valley, 0.15 eV higher) and at R (2 valleys, 0.17 eV higher). Valleys with a barrier of under 15 meV between them count as one. Where two bands cross, the interpolation can make the crossing look like a valley.", "The sums count the calculated bands' states within 1.2 eV of the band edges, with BoltzTraP2's limit on the Fermi function's argument (fd._FD_XMAX) set to 60. For the second set, our script finds the mean squared velocity at each energy in bins of 0.005 meV, on up to eight randomly shifted k-meshes.", "BoltzTraP2 interpolated the bands from 423 k-points that symmetry leaves distinct, and misses further points near the edges by about 1 meV. The crystal's lattice planes lie up to 11.0 Å apart, so each k-point near a band edge was put on a line of 16 across the zone, at right angles to those planes. As a check, the sums were repeated with lines of half as many, and with a Fourier series that is smoother from one line to the next, each time with other random shifts. That changes the given tables of Seebeck coefficients and conductivities by 1% or less, with a coefficient's size taken as at least 86 μV/K and at most 500.", "The highest power factor is sought among the dopings of 10¹⁷ to 10²¹ per cm³ that give the coefficient the carriers' own sign, and leave the Fermi level within 0.5 eV of the gap. At 300 K its coefficient is under 100 μV/K in size, so the carriers' own conduction of heat would leave a poor thermoelectric."]}, "run_times": {"this_property": ["r²SCAN single point, 2 runs (18 atoms): 21 s (64 k-points) and 40 s (36 k-points) on 4 vCPUs (Intel Xeon).", "r²SCAN single point with band energies, 2 runs (18 atoms, 36 k-points): 9 s (bands at 20 k-points) and 16 s (bands at 29 k-points) on 16 vCPUs.", "r²SCAN single point with band energies, 3 runs (18 atoms, 36 k-points, bands at 10 k-points): 17 to 19 s each on 4 vCPUs (Intel Xeon), summing to 54 s.", "r²SCAN+SOC single point with band energies, 5 runs (18 atoms, 36 k-points): from 18 s (bands at 4 k-points) to 2.4 min (bands at 86 k-points) on 16 vCPUs, summing to 4.7 min.", "Gaussian-process model of a hybrid's correction to the bands, 3 runs: 2 s each on 4 vCPUs (AMD EPYC), summing to 6 s.", "HSE06+SOC single point with band energies, 3 runs (18 atoms, 8 k-points, light settings): from 1.7 min to 2.5 min (both of those: bands at 9 k-points) on 32 vCPUs (Intel Xeon), summing to 6.2 min.", "r²SCAN+SOC single point with band energies, 4 runs (18 atoms, 36 k-points): from 81 s (bands at 79 k-points) to 3.7 min (bands at 78 k-points) on 16 vCPUs (Intel Xeon), summing to 9.8 min.", "BoltzTraP2, band interpolation and Boltzmann transport, 3 runs (18 atoms, 16 bands): from 10 s (224 irreducible k-points) to 13 s (423 irreducible k-points) on 4 vCPUs (AMD EPYC), summing to 35 s.", "BoltzTraP2, band interpolation and search for valleys (18 atoms, 16 bands, 116 irreducible k-points): 3 s on 4 vCPUs (AMD EPYC).", "Together these used 7.4 vCPU-hours."]}}